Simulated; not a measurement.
{"formula": "KTb2CuS4", "space_group": "Cmcm", "property": "phonon spectrum", "method": {"name": "harmonic phonons by finite displacements in r²SCAN", "program": "Our DFT code for the forces and phonopy 4.13 for the interpolation, with our own scripts for the force constants and sums", "known_error": "In our tests of r²SCAN on insulators without moments, the highest optical frequency at Γ, without any longitudinal shift, was typically 1.3% from the measured one (91 crystals) and the entropy at 298 K 1.2% (62), with nine in ten within about 6 and 4%, but one soft polar mode was 30% too low."}, "notes": ["The force constants are from frozen waves at 6 distinct wavevectors, on a superlattice that is at least 7 Å across.", "The LO–TO splitting is from Born charges and ε∞ found by perturbation theory in our DFT code with r²SCAN.", "The optical frequencies at Γ are without the shift of the longitudinal modes.", "On a superlattice under 10 Å across the displacements may be off by 5% or more, since it has few of the long waves on which they rest.", "The sums over the modes are given whether or not the crystal survives to each temperature, and leave out anharmonicity and thermal expansion.", "The sums also lack the part of the 4f electrons that are held in the core.", "An instability between the calculated wavevectors could be missed, as could a weak one to a uniform strain.", "The Debye temperature is that of a Debye spectrum with the same mean frequency, and can lie far from the usual one, which rests on the sound waves.", "The dispersion's lines are in the reciprocal axes of the conventional cell, and run from Γ up to the wave that doubles the primitive cell. A point with * is interpolated, which is least sure for the lowest branches, and can make a real mode imaginary. At ζ = 0 the longitudinal modes have their shift for that direction. On a superlattice under 10 Å across, a low mode with * can be off by half or more, as one was in our test of HfVGe.", "Wavevectors q are in the reciprocal axes of the conventional cell. After ≡ comes the shortest equivalent one.", "Our tests of these vibrations against measurement had no crystal with a partly filled 4f shell in the core.", "The remaining notes are on the crystal's structure and ground state.", "Tb is calculated as trivalent, with its 4f electrons held in the core, so their moment and levels are left out. Its PAW file is pslibrary's, regenerated with an added f projector that was set by agreement with VASP.", "r²SCAN puts Cu's and Ag's filled d levels too high, so such a compound's gap is typically 0.6 to 1.1 eV too narrow, and can close."], "structure": {"cell": {"a": 3.96, "b": 13.501, "c": 13.713}, "sites": [["K", "4c", 0, 0.1085, 0.25], ["Tb", "8f", 0, 0.3655, 0.0628], ["Cu", "4c", 0, 0.8369, 0.25], ["S", "4a", 0, 0, 0], ["S", "4c", 0, 0.4303, 0.25], ["S", "8f", 0, 0.2632, 0.6121]], "relaxed_in": "r²SCAN", "starting_structure": "a measured one from the Crystallography Open Database"}, "values": {"has_imaginary_modes": false, "highest_frequency_cm-1": 334, "optical_frequencies_at_gamma_cm-1": [36, 47, 63, 78, 80, 81, 82, 84, 88, 94, 101, 103, 110, 118, 119, 119, 125, 127, 128, 132, 135, 144, 156, 188, 188, 216, 223, 223, 225, 226, 226, 242, 244, 244, 250, 252, 257, 259, 260, 274, 299, 310, 315, 327, 331], "highest_longitudinal_frequency_at_gamma_cm-1": 334, "frequencies_at_zone_boundary_cm-1": {"q = (0, 0, 1/2)": [26, 26, 30, 30, 55, 55, 72, 72, 82, 82, 85, 85, 98, 98, 111, 111, 118, 118, 123, 123, 127, 127, 136, 136, 151, 151, 188, 188, 223, 223, 224, 224, 226, 226, 245, 245, 251, 251, 256, 256, 267, 267, 307, 307, 313, 313, 329, 329], "q = (1, 0, 0) ≡ (0, 1, 0)": [42, 56, 57, 59, 65, 67, 68, 72, 75, 78, 78, 81, 91, 100, 107, 111, 116, 116, 117, 118, 119, 125, 132, 134, 149, 153, 195, 197, 210, 213, 226, 229, 230, 240, 242, 242, 245, 252, 255, 256, 258, 275, 299, 304, 309, 314, 331, 333], "q = (1, 0, 1/2) ≡ (0, 1, 1/2)": [44, 44, 58, 58, 66, 66, 69, 69, 80, 80, 85, 85, 97, 97, 103, 103, 116, 116, 118, 118, 124, 124, 129, 129, 152, 152, 196, 196, 212, 212, 228, 228, 234, 234, 242, 242, 252, 252, 253, 253, 267, 267, 305, 305, 309, 309, 332, 332], "q = (1/2, 1/2, 0)": [74, 77, 80, 81, 81, 82, 87, 89, 93, 94, 101, 102, 108, 109, 109, 112, 116, 118, 125, 125, 131, 132, 135, 144, 150, 163, 216, 219, 224, 230, 237, 238, 242, 244, 245, 246, 253, 258, 261, 263, 269, 272, 276, 287, 307, 314, 316, 317], "q = (1/2, 1/2, 1/2)": [75, 75, 80, 80, 83, 83, 87, 87, 99, 99, 100, 100, 104, 104, 112, 112, 114, 114, 127, 127, 131, 131, 138, 138, 158, 158, 215, 215, 232, 232, 234, 234, 242, 242, 247, 247, 254, 254, 264, 264, 267, 267, 291, 291, 302, 302, 320, 320]}, "dispersion_cm-1": {"(ζ, 0, 0)": {"ζ = 0": [0, 0, 0, 36, 47, 63, 78, 81, 81, 82, 84, 88, 94, 101, 103, 110, 118, 119, 119, 125, 127, 128, 132, 135, 144, 156, 187, 216, 223, 223, 225, 225, 226, 242, 243, 244, 248, 252, 257, 259, 260, 274, 294, 299, 310, 315, 327, 331], "ζ = 1/2*": [75, 77, 78, 81, 81, 84, 85, 92, 92, 93, 102, 102, 108, 108, 110, 112, 116, 116, 118, 126, 130, 133, 141, 144, 155, 158, 218, 220, 220, 229, 239, 240, 242, 242, 243, 248, 252, 258, 261, 262, 269, 272, 276, 288, 306, 314, 317, 317], "ζ = 1": [42, 56, 57, 59, 65, 67, 68, 72, 75, 78, 78, 81, 91, 100, 107, 111, 116, 116, 117, 118, 119, 125, 132, 134, 149, 153, 195, 197, 210, 213, 226, 229, 230, 240, 242, 242, 245, 252, 255, 256, 258, 275, 299, 304, 309, 314, 331, 333]}, "(0, ζ, 0)": {"ζ = 0": [0, 0, 0, 36, 47, 63, 78, 80, 81, 82, 84, 89, 94, 101, 103, 110, 118, 119, 119, 125, 127, 128, 132, 139, 148, 156, 187, 188, 216, 223, 225, 226, 226, 242, 243, 244, 250, 252, 255, 259, 260, 273, 299, 305, 310, 315, 327, 334], "ζ = 1/2*": [28, 35, 49, 50, 54, 64, 70, 75, 78, 79, 82, 83, 94, 105, 106, 111, 117, 118, 118, 121, 122, 129, 133, 135, 150, 153, 191, 191, 217, 219, 223, 227, 229, 240, 242, 243, 248, 251, 253, 259, 259, 274, 299, 305, 310, 315, 329, 333], "ζ = 1": [42, 56, 57, 59, 65, 67, 68, 72, 75, 78, 78, 81, 91, 100, 107, 111, 116, 116, 117, 118, 119, 125, 132, 134, 149, 153, 195, 197, 210, 213, 226, 229, 230, 240, 242, 242, 245, 252, 255, 256, 258, 275, 299, 304, 309, 314, 331, 333]}, "(0, 0, ζ)": {"ζ = 0": [0, 0, 0, 38, 47, 63, 78, 80, 81, 82, 84, 88, 100, 101, 103, 110, 118, 119, 119, 126, 127, 132, 135, 135, 144, 156, 187, 188, 223, 223, 225, 225, 226, 226, 243, 244, 250, 252, 257, 258, 259, 274, 299, 310, 315, 315, 327, 331], "ζ = 1/4*": [14, 15, 28, 36, 41, 67, 75, 76, 81, 82, 83, 86, 99, 99, 107, 111, 118, 119, 121, 125, 126, 130, 135, 135, 147, 154, 188, 188, 223, 223, 224, 225, 226, 226, 244, 244, 250, 252, 256, 257, 262, 272, 302, 311, 312, 315, 328, 331], "ζ = 1/2": [26, 26, 30, 30, 55, 55, 72, 72, 82, 82, 85, 85, 98, 98, 111, 111, 118, 118, 123, 123, 127, 127, 136, 136, 151, 151, 188, 188, 223, 223, 224, 224, 226, 226, 245, 245, 251, 251, 256, 256, 267, 267, 307, 307, 313, 313, 329, 329]}}, "density_of_states": {"bin_width_cm-1": 20, "percent_of_modes": [0, 1, 3, 8, 14, 13, 11, 5, 0, 1, 3, 11, 13, 5, 3, 6, 3]}, "mean_frequency_cm-1": 174, "mean_frequency_by_element_cm-1": {"K": 120, "Tb": 108, "Cu": 119, "S": 235}, "debye_temperature_of_the_mean_frequency_K": 334, "widest_gap_cm-1": 24, "branch_groups": [{"branches": 26, "range_cm-1": [0, 163], "kinetic_energy_percent": {"Tb": 42, "K": 22, "Cu": 21, "S": 15}}, {"branches": 22, "range_cm-1": [187, 334], "kinetic_energy_percent": {"S": 92}}], "zero_point_energy_meV_per_atom": 32.4, "vibrational_free_energy_meV_per_atom": {"50 K": 32, "100 K": 28, "200 K": 9, "298 K": -21, "600 K": -155, "1000 K": -391}, "vibrational_entropy_J_per_K_mol_atoms": {"50 K": 3.7, "100 K": 11.5, "200 K": 24.5, "298 K": 33.5, "600 K": 50.2, "1000 K": 62.8}, "isochoric_heat_capacity_J_per_K_mol_atoms": {"50 K": 7.4, "100 K": 15.3, "200 K": 21.5, "298 K": 23.3, "600 K": 24.5, "1000 K": 24.8}, "isochoric_specific_heat_at_298_K_J_per_g_K": 0.339, "mean_on_site_force_constant_N_per_m": {"K": 36, "Tb": 133, "Cu": 63, "S": 113}, "rms_displacement_along_one_axis_at_298_K_Å": {"K": 0.131, "Tb": 0.084, "Cu": 0.11, "S": 0.092}, "rms_displacement_along_one_axis_at_0_K_Å": {"K": 0.063, "Tb": 0.034, "Cu": 0.051, "S": 0.051}, "rms_displacement_by_axis_at_298_K_Å": {"K": {"a": 0.113, "b": 0.113, "c": 0.162}, "Tb": {"a": 0.078, "b": 0.087, "c": 0.085}, "Cu": {"a": 0.115, "b": 0.114, "c": 0.1}, "S": {"a": 0.084, "b": 0.093, "c": 0.097}}}, "ground_state": {"method": "r²SCAN", "program": "our DFT code", "energy_above_hull_meV_per_atom": 0, "magnetic_order_without_4f_moments": "none"}, "notes_on_the_results": {"notes": ["The zone's boundary is listed only where a wave doubles the cell. The softest mode there has 62% of its kinetic energy on Tb and 23% on S, and moves the atoms mostly along b."]}, "run_times": {"this_property": ["Our DFT code, r²SCAN single point, 71 runs: from 13 s (16 atoms, 64 k-points) to 60 s (32 atoms, 32 k-points) on 16 vCPUs, summing to 38 min.", "Our DFT code, r²SCAN DFPT permittivity and Born charges with their ground state (16 atoms, 80 k-points, 320-point k-mesh for the field's response in a reduced basis): 4.8 min on 16 vCPUs (AMD EPYC).", "phonopy, phonon spectrum and thermal properties from given force constants (16 atoms): 5 s on 4 vCPUs (AMD EPYC).", "phonopy, phonon density of states from given force constants (16 atoms): 3 s on 4 vCPUs (AMD EPYC).", "phonopy, phonon dispersion from given force constants (16 atoms): 2 s on 4 vCPUs (AMD EPYC).", "Together these used 11 vCPU-hours."]}}